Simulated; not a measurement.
{"formula": "CmIrO4", "space_group": "P2_1/c", "property": "relaxed structure and formation energy", "method": {"name": "r²SCAN", "program": "The DFT code, and the DFT code for spin–orbit coupling, in r²SCAN's locally collinear form", "known_error": "On compounds of Pa to Cm in our tests, with or without rVV10, it missed over 50 measured formation enthalpies by 0.07 to 0.08 eV per atom and 147 volumes by 2.2% on average."}, "notes": ["DFT took every step of the relaxation. No distortion of lower symmetry was looked for, except any that an order of spins or orbitals brings, so the crystal may be unstable against one.", "The values with spin–orbit coupling rest on a further run, with no atom moved and the spins started along c. All the others leave it out. With Pa to Cm we haven't tested the coupling's effect on the formation energy against measurement, and it can differ much between functionals and between programs.", "The hull is built from a list of measured and predicted phases of these elements, in the same method. Most of those were relaxed by a learned potential and then loosely by DFT, which in a few left the potential's cell as it was.", "In our tests the cohesive energies of 22 transition metals missed by 0.4 eV per atom on average, and a compound carries its elements' errors in proportion.", "In our tests the cohesive energies of Th to Cm missed by up to 1 eV per atom.", "The density takes Cm's mass number as 247.", "The states at the Fermi level are averaged over about 0.1 eV.", "A label such as O1 counts that element's sites, in the structure's order.", "Our list of phases has no other structure of this formula, so none was compared.", "Nearly all the compounds of Cm from which the hull is built are copies of like elements' compounds, so a missing competing phase is likelier than usual.", "Curium has no stable isotope, so this crystal is radioactive.", "Without a U, r²SCAN can turn an insulating oxide or halide with moments into a metal.", "The magnetic orders were compared without spin–orbit coupling, which is strong on Ir, and can change which is lowest.", "r²SCAN can give a metal moments that are too large, or that the real one lacks, and can choose the wrong order."], "structure": {"cell": {"a": 7.559, "b": 5.438, "c": 7.502, "beta": 99.89}, "sites": [["Cm", "4e", 0.16, 0.2229, 0.3977], ["Ir", "4e", 0.3379, 0.729, 0.2014], ["O", "4e", 0.1128, 0.527, 0.1755], ["O", "4e", 0.1828, 0.0047, 0.1268], ["O", "4e", 0.333, 0.6338, 0.948], ["O", "4e", 0.4412, 0.0906, 0.7974]], "relaxed_in": "r²SCAN", "before_relaxation": {"source": "a guess, made by putting other elements into another crystal's structure, with its cell estimated from like compounds, by learned potentials and a fit to DFT's volumes", "space_group": "P2_1/c", "cell": {"a": 7.615, "b": 5.445, "c": 7.497, "beta": 100.18}, "sites": [["Cm", "4e", 0.153, 0.2186, 0.3958], ["Ir", "4e", 0.3409, 0.7284, 0.2024], ["O", "4e", 0.1156, 0.5241, 0.1744], ["O", "4e", 0.1864, 0.0054, 0.1241], ["O", "4e", 0.3355, 0.6322, 0.9475], ["O", "4e", 0.4423, 0.0883, 0.8051]]}}, "values": {"formation_energy_eV_per_atom": -1.974, "energy_above_hull_meV_per_atom": 15, "cohesive_energy_eV_per_atom": 5.69, "band_gap_eV": 0.0, "states_at_fermi_level_per_eV_per_atom": 0.29, "unenhanced_sommerfeld_coefficient_mJ_per_K2_per_mol_of_atoms": 0.69, "density_g_per_cm3": 11.01, "volume_Å3_per_atom": 12.66, "magnetic_order": "ferrimagnetic", "kind_of_order_is_decided_in_this_method": true, "net_moment_μB_per_formula_unit": 5.0, "formation_energy_with_spin_orbit_eV_per_atom": -1.992, "band_gap_with_spin_orbit_eV": 0.0, "states_at_fermi_level_with_spin_orbit_per_eV_per_atom": 0.37, "dimensions_of_bonding": 3, "is_polar": false, "nearest_neighbours_Å": {"Ir–O": 1.93, "Cm–O": 2.25}, "neighbours": {"Cm": "7 O at 2.25 to 2.58 Å [1 more O at 2.99 Å]", "Ir": "6 O at 1.93 to 2.01 Å [IrO₆ octahedron, angles 80 to 99°]", "O1": "1 Ir at 2.01 Å and 3 Cm (1 at 2.30, 1 at 2.33 and 1 at 2.56 Å)", "O2": "1 Ir at 1.93 Å and 2 Cm at 2.25 and 2.38 Å", "O3": "2 Ir at 1.96 and 2.00 Å (143° apart) and 1 Cm at 2.33 Å", "O4": "2 Ir at 1.94 and 1.99 Å (137° apart) and 1 Cm at 2.58 Å"}, "shortest_distances_of_other_pairs_Å": {"Cm–Ir": 3.45, "Ir–Ir": 3.65, "Cm–Cm": 3.76}, "lowest_mixture_of_other_formulas": [{"formula": "Cm2IrO6", "space_group": "P2_1/c", "share_of_atoms": 0.75, "formation_energy_eV_per_atom": -2.336, "structure_is_by_analogy": true}, {"formula": "IrO2", "space_group": "P4_2/mnm", "share_of_atoms": 0.25, "formation_energy_eV_per_atom": -0.949, "structure_is_from": "the Materials Project"}], "energy_above_that_mixture_meV_per_atom": 15}, "notes_on_the_results": {"notes": ["Through its 7 O, Cm shares edges with 3 Cm and 3 Ir, and corners with 2 Cm and 3 Ir. Through its 6 O, Ir shares edges with 3 Cm, and corners with 3 Cm and 4 Ir (Ir–O–Ir 137 to 143°).", "The formation energy is relative to antiferromagnetic distorted double hcp Cm, fcc Ir and O₂ molecules.", "The relaxed crystal is itself among the listed phases, one built by analogy with a form of SmIrO₄.", "With spin–orbit coupling, Ir's spin density can point many ways within each atom, and r²SCAN has no unique form for that. The run with it takes the locally collinear form, which follows the spin's direction at each point. The gap and Ir's spin can depend strongly on that choice, and on the code. The projected form, which is the DFT code's default and takes only the spin along one axis, tends to give narrower gaps, and the multicollinear form wider ones. None is known to be the most accurate. We haven't tested this form's energies or densities of states against another code."]}, "run_times": {"relaxation_and_ground_state": ["r²SCAN single point (24 atoms, 32 k-points, spin-polarised): 38 s on 4 vCPUs (AMD EPYC).", "r²SCAN single point, 54 runs (spin-polarised): from 17 s to 3.1 min (both of those: 24 atoms, 60 k-points, light settings) on 16 vCPUs, summing to 49 min.", "r²SCAN relaxation, 3 runs (spin-polarised): from 4.4 min (24 atoms, 120 k-points, 6 steps) to 11 min (48 atoms, 72 k-points, 6 steps) on 16 vCPUs (Intel Xeon), summing to 20 min.", "r²SCAN single point with band energies, 3 runs (24 atoms, 336 k-points, spin-polarised): from 2.8 min (bands at 61 k-points) to 4.8 min (bands at 53 k-points) on 16 vCPUs (Intel Xeon), summing to 11 min.", "r²SCAN single point (24 atoms, 64 k-points, with the density of states on a finer mesh, spin-polarised): 52 s on 16 vCPUs (Intel Xeon).", "r²SCAN+SOC single point (24 atoms, 64 k-points, with the density of states on a finer mesh): 3.8 min on 16 vCPUs (Intel Xeon).", "Together these used 23 vCPU-hours."]}}